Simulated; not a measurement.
{"formula": "TiTa2Al2", "space_group": "P4/mbm", "property": "Bader charges", "method": {"name": "r²SCAN, with Bader's analysis of the density", "program": "our DFT code", "known_error": "In our tests on over 100 crystals, our DFT code's and VASP's mean charges of an element differed by 0.01 e in the median, and by about 0.3 e at most, in perchlorates, where our DFT code's match a calculation with all the electrons."}, "notes": ["A Bader charge is not an oxidation state: in a salt it's usually smaller, and in an alloy it also counts how the atoms share the space.", "Our own script averages the atoms' charges, and gives any maximum of the density on a bond between two like atoms of a non-metal or metalloid to those atoms.", "Electrons between the atoms, as in an electride, count as an atom's unless the density has a maximum there.", "The values leave out spin–orbit coupling."], "caution": "Some of these results are doubtful; see the notes after them.", "structure": {"cell": {"a": 6.964, "c": 3.456}, "sites": [["Ti", "2a", 0, 0, 0], ["Ta", "4h", 0.1729, 0.6729, 0.5], ["Al", "4g", 0.3736, 0.8736, 0]], "relaxed_in": "r²SCAN", "starting_structure": "a calculated one from the Alexandria database"}, "values": {"mean_charges_e": {"Ti": 1.17, "Ta": -0.31, "Al": null}, "mean_basin_volumes_Å3": {"Ti": 12.0, "Ta": 21.5, "Al": 13.6}, "electrons_outside_the_atoms_per_formula_unit": null}, "ground_state": {"method": "r²SCAN", "program": "our DFT code", "energy_above_hull_meV_per_atom": 110, "magnetic_order": "none"}, "notes_on_the_results": {"notes": ["The density has maxima away from the nuclei, whose 0.47 electrons per formula unit belong to no atom.", "Some are so faint that a small change of the density could remove them. Al has −0.04 e with them and about −0.27 without, so its charge is not settled.", "The basins leave out 2% of the cell, where the density is under 0.001 electrons per bohr³ or belongs to no atom."]}, "run_times": {"this_property": ["Our DFT code, r²SCAN single point with Bader charges (10 atoms, 504 k-points): 61 s on 4 vCPUs (AMD EPYC)."]}}